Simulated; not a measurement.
{"step": "SiI2N(CH3)2* → N(CH3)2* + SiI2*", "face": "C54-TiSi₂(111)", "about": "Part of a network of reactions for the thermal atomic layer deposition of TiSi2 on itself. The slab was cut from the crystal at rev-vdW-DF2's lattice (a = 4.805, b = 8.267, c = 8.541 Å), and is 6.9 Å thick, with its lowest 42% of atoms held and Si outermost. In rev-vdW-DF2 it had the lowest surface energy of 26 endings of 9 low-index faces that aren't polar, each in its smallest cell, at chemical potentials midway between those of the film's equilibria with its two neighbouring solids. In rev-vdW-DF2's tests of this slab with Cl, CO and an adatom, a finer k-mesh than the energies' moved an energy of adsorption by up to 0.01 eV (1.1%), a wider cell (where the site was the same) by 0.006 eV (0.5%), and more held layers by 0.04 eV (3.5%), where the percentages are of those energies' mean size. The film is taken to be this form of the crystal, though it may grow in another, or be amorphous.", "method": "Plane-wave PAW DFT in our DFT code. rev-vdW-DF2 made the structures and vibrations, from starts that learned potentials proposed, and r²SCAN+rVV10, optB88-vdW and RPBE are single points on those structures. optB88-vdW is close kin to rev-vdW-DF2, so their agreement shows little, and RPBE has no dispersion, so it binds large fragments too weakly. A star marks what is adsorbed. Each fragment is alone in its cell on a clean face, where a film that grows is crowded and rough. Energies are electronic, with no zero-point energy unless they say so. The slab is Ti24Si48, with its lowest 30 atoms held, in a cell of 1.36 nm² by 25 Å, with a dipole correction. Its k-mesh is 2×2 shifted for structures and 3×3 for energies, which are extrapolated from a Gaussian smearing of 0.2 eV. Each energy had a search for lower electronic states. rev-vdW-DF2's also tested for a magnet, and the other methods have spin only where it found one. Wavenumbers are with the slab held still, so by the reduced mass the stretch of a bond to one of its atoms is too low, by up to about half where that atom is much the lighter. Reactants and products are each at their lowest found, and apart, from runs that aren't among those timed here. Atoms count as bonded within 1.22 times the sum of their covalent radii plus 0.1 Å, and hollows of different stacking aren't told apart.", "search": "The learned potential PET-MAD began 18 scans and 40 guesses with the bonds half made, and refined the lowest, which it also tried at 24 other places. Another learned potential climbed from 32 copies of the lowest tops. DFT tried 3 of the lowest paths, and a lower one may exist. Moves between sites and conformers are taken to be faster than the step. One calculator jumped between all these structures, which is the likely cause of any warning on its trajectory's energy.", "known_errors": ["Against 15 barriers of small molecules on Ru, Rh, Ir and NiAl, derived from measurements (three are those of functionals that match molecular beams, one of them RPBE), the mean absolute error was 0.41 eV (46% of the mean size) in rev-vdW-DF2, 0.50 (55%) in r²SCAN+rVV10, 0.35 (39%) in optB88-vdW and 0.16 (18%) in RPBE. On average rev-vdW-DF2 put the 7 from the gas 0.56 eV (77%) too low, the 5 splittings on the surface 0.29 eV (31%) too low and the 3 recombinations 0.28 eV (22%) too high. In rev-vdW-DF2, 29 differences between them of over 0.2 eV (0.87 on average) were 58% off, and 86% had the right sign. So rev-vdW-DF2 missed our pass mark (0.2 eV and 25%, with differences under 50% off and 85% right in sign). RPBE met it. Trends between faces are barely tested. No measured case had a halogen, a precursor or a large ligand, or was on Mo or a silicide.", "A random 162 steps were searched again on PET-MAD alone, about three times as hard and from another seed. In rev-vdW-DF2 its top was over 0.1 eV lower (about 14% of a typical barrier) in 24, and that much higher in 11. Only 10 of the lower ones were converged saddles that lead to the products, and those were at most 0.5 eV lower.", "As a test of the program alone, VASP made r²SCAN+rVV10 single points on the same structures for 1099 steps of smaller fragments without spin. Its barriers differed from our DFT code's by a mean 0.004 eV (0.6% of their mean size), and by at most 0.03."], "outcome": "The top is a saddle that was converged on DFT's forces, with a negative curvature along its mode. DFT relaxations from its two sides gave the structures before and after it. Those could stop at 0.05 eV/Å, so either may be a shelf and no true minimum.", "top_above_the_reactants_eV": {"rev-vdW-DF2": 0.59, "r²SCAN+rVV10": 0.64, "optB88-vdW": 0.57, "RPBE": 0.46, "range": "0.18 eV, 32% of their mean size (0.07 eV without RPBE)"}, "reaction_energy_eV": {"rev-vdW-DF2": 0.2, "r²SCAN+rVV10": 0.21, "optB88-vdW": 0.26, "RPBE": 0.17, "range": "0.09 eV, 43% of their mean size (0.06 eV without RPBE)", "signs": "agree"}, "rates": {"about": "By transition-state theory, at kT/h over the highest in free energy of the top and the two sides, with no tunnelling, diffusion or count of equivalent paths. Where two fragments meet, a constant is per site, and is to be multiplied by both coverages. The adsorbate's atoms vibrate harmonically on a rigid slab, with imaginary modes and those under 50 cm⁻¹ raised to that, which understates the entropy of what is loosely bound.", "°C": [200, 300, 400], "forward": {"rev-vdW-DF2_zero_point_change_to_the_top_eV": -0.05, "rev-vdW-DF2_prefactor_over_the_top_at_300_°C_per_s": "2.8e+13", "log10_rate_constant_per_s": {"rev-vdW-DF2": [7.7, 8.7, 9.5], "r²SCAN+rVV10": [7.1, 8.3, 9.1], "optB88-vdW": [7.9, 8.9, 9.6], "RPBE": [9.1, 9.9, 10.5], "range": [2.0, 1.6, 1.4], "range_without_RPBE": [0.8, 0.6, 0.5]}}, "backward": {"rev-vdW-DF2_zero_point_change_to_the_top_eV": -0.03, "rev-vdW-DF2_prefactor_over_the_top_at_300_°C_per_s": "1.3e+13", "log10_rate_constant_per_s": {"rev-vdW-DF2": [9.3, 10.0, 10.5], "r²SCAN+rVV10": [8.8, 9.6, 10.2], "optB88-vdW": [10.1, 10.6, 11.0], "RPBE": [10.3, 10.8, 11.2], "range": [1.5, 1.2, 1.0], "range_without_RPBE": [1.3, 1.0, 0.8]}}}, "in_rev-vdW-DF2": {"apart": {"SiI2N(CH3)2*": "N to 1 Si; Si to 1 Si and 1 Ti", "N(CH3)2*": "N to 1 Si and 1 Ti", "SiI2*": "Si to 2 Si and 1 Ti"}, "along_the_path": {"before": {"eV_against_the_top_on_the_structures_mesh": -0.58, "parting_N5–Si10_Å": 1.94, "bonded": "N to 1 Si; Si to 1 Si and 1 Ti"}, "top": {"eV_against_the_top_on_the_structures_mesh": 0.0, "parting_N5–Si10_Å": 2.97, "bonded": "N to 1 Si; Si to 1 Si and 1 Ti"}, "after": {"eV_against_the_top_on_the_structures_mesh": -0.35, "parting_N5–Si10_Å": 4.16, "bonded": "N to 1 Si and 1 Ti; Si to 1 Si and 1 Ti"}}, "at_the_top": {"bonds_to_the_slab_Å": {"N5–Si(s)": [1.78], "Si10–Ti(s)": [2.48], "Si10–Si(s)": [2.54]}, "own_bonds_Å": {"C1–N5": 1.46, "N5–C6": 1.46, "Si10–I11": 2.52, "Si10–I12": 2.51}, "bader_charge_e": -0.89, "bader_charges_e": {"C1": 0.33, "N5": -1.39, "C6": 0.33, "Si10": 0.66, "I11": -0.44, "I12": -0.43}, "work_function_eV": {"clean": 4.68, "with_it": 4.61}, "d_band_centre_of_the_bonded_atoms_when_clean_eV": 1.13, "largest_move_of_a_slab_atom_Å": 0.22, "wavenumbers_cm-1": "132i 20 25 33 57 60 72 106 116 129 178 219 243 260 284 317 369 507 918 1038 1064 1110 1137 1228 1389 1409 1413 1425 1432 1451 2874 2878 2943 2948 2994 3008", "structure_Å": "C1 0.00 0.00 2.67; H2 0.73 0.83 2.74; H3 -0.92 0.38 2.19; H4 -0.25 -0.33 3.69; N5 0.54 -1.12 1.91; C6 1.77 -1.66 2.48; H7 2.14 -2.50 1.88; H8 1.57 -2.04 3.50; H9 2.57 -0.90 2.55; Si10 -1.20 -3.48 1.45; I11 -2.92 -2.35 2.91; I12 -0.10 -5.10 3.01; Si(s) 0.29 -1.21 0.15; Ti(s) -0.97 -3.22 -1.00; Si(s) -2.63 -5.01 0.02"}}, "run_times": ["a search for a fragment's poses with the learned potential PET-MAD (84 atoms): 739 s on 16 vCPUs (AMD EPYC).", "a search for a step's saddles with the learned potential PET-MAD (84 atoms): 421 s on 16 vCPUs (AMD EPYC).", "rev-vdW-DF2 search for a saddle and its ends in our DFT code, with the learned potential PET-MAD choosing the steps (84 atoms): 962 s on 16 vCPUs (AMD EPYC).", "rev-vdW-DF2 relaxation of a slab in our DFT code (72 atoms): 25 s on 16 vCPUs (AMD EPYC).", "rev-vdW-DF2 single point on a slab in our DFT code, with a search for lower electronic states, 3 runs (72 to 84 atoms): 14 to 347 s each on 16 vCPUs (AMD EPYC).", "r²SCAN+rVV10 single point on a slab in our DFT code, with a search for lower electronic states, 2 runs (72 to 84 atoms): 85 to 167 s each on 16 vCPUs (AMD EPYC).", "optB88-vdW single point on a slab in our DFT code, with a search for lower electronic states, 2 runs (72 to 84 atoms): 27 to 65 s each on 16 vCPUs (AMD EPYC).", "RPBE single point on a slab in our DFT code, with a search for lower electronic states, 2 runs (72 to 84 atoms): 19 to 51 s each on 16 vCPUs (AMD EPYC).", "searches for saddles and their ends with a learned potential, and not DFT (84 atoms): 20 s on one shared H100.", "rev-vdW-DF2 force constants of an adsorbate by finite differences in our DFT code, 2 runs (84 atoms): 669 to 758 s each on 16 vCPUs (AMD EPYC)."]}